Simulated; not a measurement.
{"formula": "Rb2ThF6", "space_group": "P-62m", "property": "refractive index and optical absorption", "method": {"name": "r²SCAN by independent particles, moved to HSE06's gap, without excitons, local fields, phonons or spin–orbit coupling", "program": "dft", "known_error": "In our tests on 54 crystals with direct gaps over 1.2 eV, it missed the refractive index measured below the gap by 3% on average, while Abbe numbers were about a quarter too high, and absorption near the edge was often only half the measured."}, "notes": ["The onsets rest on HSE06's gap, which is too narrow in such halides, and leave out excitons, which lower a real edge and so take back part of that error. In our tests on five, that gap lay from 1.5 eV under the measured edge of absorption to 0.3 above it.", "The remaining notes are on the crystal's structure and ground state.", "The gap of a halide in r²SCAN is typically 25 to 35% too narrow, by our tests."], "caution": "Some of these results are doubtful; see the notes after them.", "values": {"refractive_index_at_long_wavelengths": 1.51, "electronic_permittivity": 2.27, "refractive_index_at_589_nm": 1.52, "refractive_index_at_589_nm_by_polarisation": {"across c": 1.51, "along c": 1.52}, "birefringence_at_long_wavelengths": 0.004, "birefringence_at_589_nm": 0.004, "abbe_number": 95, "onset_of_direct_absorption_at_1_per_μm_eV": 8.82, "onset_above_band_gap_eV": 0.09, "onset_of_direct_absorption_at_10_per_μm_eV": 8.99, "direct_absorption_at_589_nm_per_μm": 0, "efficiency_of_an_ideal_solar_cell_0.5_μm_thick_by_direct_absorption_percent": 0.0}, "structure": {"cell": {"a": 6.854, "c": 3.837}, "sites": [["Rb", "2c", "1/3", "2/3", 0], ["Th", "1b", 0, 0, 0.5], ["F", "3f", 0.2201, 0, 0], ["F", "3g", 0.6657, 0, 0.5]], "relaxed_in": "r²SCAN", "starting_structure": "a measured one from the Crystallography Open Database"}, "ground_state": {"method": "r²SCAN", "program": "dft", "energy_above_hull_meV_per_atom": 0, "magnetic_order": "none"}, "notes_on_the_results": {"notes": ["Every transition is moved up by 1.59 eV, which makes the least direct gap 8.79 eV, as in HSE06. The band gap in HSE06 is 8.73 eV, and without phonons nothing is absorbed between the two.", "The transition across r²SCAN's least direct gap, at Γ, is weak: its Kane energy 2|p|²/m is 0.87 eV, as a mean over polarisations (0.00 across c and 2.6 along c). The first transition at that point whose mean Kane energy is 1 eV or more lies 1.15 eV higher.", "Some polarisation reaches 1 per μm at 8.79 eV, and at 8.93 eV all of them do, a spread of 0.13 eV. By axis, it is first reached at 8.93 eV across c and 8.79 eV along c.", "Up to 16 eV, the mean ε₂, smoothed, has peaks of 1.8 at 9.7 eV, 3.5 at 13.6 eV and 2.7 at 14.7 eV.", "Spin–orbit coupling, which is left out, narrows the least direct gap by 0.06 eV, and may move the onsets by as much."]}, "run_times": {"this_property": ["HSE06 single point with band energies (9 atoms, 45 k-points, bands at 5 k-points): 14 s on 16 vCPUs (AMD EPYC).", "r²SCAN single point with independent-particle optics, 2 runs (9 atoms, 128 k-points): 12 s (1 k-point for the optics, 36 empty bands) and 4.3 min (49 empty bands) on 4 vCPUs (AMD EPYC).", "Together these used 22 vCPU-minutes."]}}